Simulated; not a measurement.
{"formula": "CuSb", "space_group": "Cmcm", "property": "plasma frequency and Fermi velocity", "method": {"name": "r²SCAN", "program": "The DFT code and BoltzTraP2 26.3.1", "known_error": "In our tests on 28 metals, its plasma frequencies missed the measured ones by 13% in the median and were mostly too high, most of all in the magnets Fe and FeSn, at 1.7 and 2.6 times the measured."}, "notes": ["BoltzTraP2 interpolated the bands from 1017 irreducible k-points. The sums over the Fermi surface are at 300 K, without spin–orbit coupling. The plasma frequency is Drude's, unscreened. All electrons are taken to have one mean free path λ, which isn't calculated. Correlations that make electrons heavier are left out."], "values": {"plasma_frequency_eV": 6.21, "rms_fermi_velocity_1e5_m_per_s": 10.3, "resistivity_times_mean_free_path_1e-16_ohm_m2": 14.1, "lowest_plasma_frequency_eV": 3.12, "highest_plasma_frequency_eV": 8.25, "resistivity_times_mean_free_path_along_best_axis_1e-16_ohm_m2": 8.39, "resistivity_times_mean_free_path_along_worst_axis_1e-16_ohm_m2": 44.0}, "structure": {"cell": {"a": 4.747, "b": 7.894, "c": 4.481}, "sites": [["Cu", "4c", 0, 0.0756, 0.25], ["Sb", "4c", 0, 0.7408, 0.25]], "relaxed_in": "r²SCAN", "starting_structure": "a calculated one from the Alexandria database"}, "ground_state": {"method": "r²SCAN", "program": "dft", "energy_above_hull_meV_per_atom": 72, "magnetic_order": "none"}, "notes_on_the_results": {"notes": ["The plasma frequency is 8.25 eV along a, 6.15 along c and 3.12 along b, with a root mean square of 6.21. On their own k-mesh, these sums have 0.29 states per eV and atom at the Fermi level.", "The resistivity times λ is 8.39 × 10⁻¹⁶ Ω m² along a, 14.1 along c and 44.0 along b, with a harmonic mean of 14.1.", "The remaining notes are on the crystal's structure and ground state.", "Another structure of this formula, one from Alexandria in space group P6_3/mmc, lies 33 meV per atom below the crystal."]}, "run_times": {"this_property": ["r²SCAN single point with band energies, 4 runs (4 atoms, 576 k-points): from 11 s (bands at 155 k-points) to 25 s (bands at 320 k-points) on 4 vCPUs, summing to 70 s.", "r²SCAN single point with band energies (4 atoms, 576 k-points, bands at 1,017 k-points): 10 s on 16 vCPUs (AMD EPYC).", "BoltzTraP2, band interpolation and Boltzmann transport, 3 runs (4 atoms, 4 bands): from 8 s (155 irreducible k-points) to 12 s (1,017 irreducible k-points) on 4 vCPUs (Intel Xeon), summing to 29 s.", "Together these used 9.3 vCPU-minutes."]}}